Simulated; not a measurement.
{"formula": "LaY4Se5", "space_group": "C2/m", "property": "electric field gradients and quadrupole couplings", "method": {"name": "r²SCAN", "program": "dft", "known_error": "In our tests on 74 crystals, 83 quadrupole couplings of various elements lay typically 10% from the measured ones, and within 25% four times in five, though small ones can be far off."}, "notes": ["The gradients are for atoms at rest. Vzz is the tensor's principal value of largest size. A coupling is the size of eQVzz/h, for the isotope's tabulated quadrupole moment Q (Stone, IAEA, INDC(NDS)-0833, 2021). A site's number counts its element's sites in the structure's order."], "caution": "Some of these results are doubtful; see the notes after them.", "values": {"sites": {"La": {"Vzz_1e21_V_per_m2": 0.9, "asymmetry": 0.78, "Vzz_axis": "along b", "isotope": "139La", "quadrupole_coupling_size_MHz": 4.51, "highest_NQR_line_MHz": 0.903}, "Y1": {"Vzz_1e21_V_per_m2": 1.67, "asymmetry": 0.1}, "Y2": {"Vzz_1e21_V_per_m2": -1.39, "asymmetry": 0.2}, "Se1": {"Vzz_1e21_V_per_m2": 0.27, "asymmetry": 0.65}, "Se2": {"Vzz_1e21_V_per_m2": -1.75, "asymmetry": 0.2}, "Se3": {"Vzz_1e21_V_per_m2": 1.81, "asymmetry": 0.37}}}, "structure": {"cell": {"a": 13.708, "b": 4.1, "c": 10.16, "beta": 119.79}, "sites": [["La", "2a", 0, 0, 0], ["Y", "4i", 0.2064, 0, 0.7995], ["Y", "4i", 0.4028, 0, 0.6063], ["Se", "2c", 0, 0, 0.5], ["Se", "4i", 0.2057, 0, 0.3128], ["Se", "4i", 0.3923, 0, 0.1072]], "relaxed_in": "r²SCAN", "starting_structure": "a calculated one from the Alexandria database"}, "ground_state": {"method": "r²SCAN", "program": "dft", "energy_above_hull_meV_per_atom": 6, "magnetic_order": "none"}, "notes_on_the_results": {"notes": ["At Y1, Y2, Se1, Se2 and Se3, a coarser mesh of k-points may change the gradient by up to a quarter, or by 0.04 × 10²¹ V/m² where it is small."]}, "run_times": {"this_property": ["r²SCAN single point with electric field gradients, 2 runs (10 atoms): 29 s (800 k-points) and 47 s (1,701 k-points) on 16 vCPUs (AMD EPYC)."]}}